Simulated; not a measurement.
{"property": "binding of a point defect to a dislocation", "host": "AlP", "host_structure": "zinc-blende", "dislocation": "30° Shockley partial", "burgers_vector": "1/6⟨112⟩, 2.24 Å long", "line": "⟨110⟩", "glide_plane": "{111}", "core": "P core", "form": "glide set, with its core atoms paired along the line", "defect": "Ti in place of Al", "series": ["Substitutes for Al, and its vacancy, at the 30° Shockley partial (P core) in AlP, by defect", "Ti in place of Al at the dislocations of AlP, by dislocation"], "definition": "The defect's energy in the perfect crystal less that at its best place found at the core, each over the same cell without it, so that a positive value means attraction. The defect is defined by the atoms added and removed, and may take any shape. The main value has the Fermi level at the middle of each method's own gap, and on each side the charge that HSE06 makes stable there, among those found. The cores' own bands keep their filling.", "cell": "A periodic cell of 576 atoms, 15.5 Å long along the line, has two straight dislocations of opposite sign, joined by a ribbon of intrinsic stacking fault. Each lies 19 Å from the nearest other, and the cell was strained to cancel its mean stress, except along the line. The two cores are chemically unlike, and can carry opposite charges, which shifts each one's electrostatic potential. One dislocation takes the defect.", "method": "Plane-wave PAW DFT in our DFT code, at 0 K, with no vibrations or spin–orbit coupling. Every run has a cutoff of 330 eV (the middle of its fade, and below the program's default for many elements) and Gaussian smearing of 0.01 eV. r²SCAN relaxed the structures, at its own lattice. The values in HSE06 and a dielectric-dependent r²SCAN hybrid (13.6% exact exchange, which is 1/ε∞ in r²SCAN) are single points on those. Each supercell's energy follows our DFT code's search for lower electronic states, magnetic ones included. The reference is a perfect supercell of 576 atoms with the same length along the line. Forces are under 0.02 eV/Å, at the k-point (¼, ¼, ¼). Charged cells have Kumagai and Oba's correction, with r²SCAN's static permittivity (a mean of 9.5), and the two cells are aligned by the potential at the atoms farthest from the cores. A charge counts only where our own test finds its carriers bound to the defect, and not spread through the cell or along a core. A carrier that only a hybrid's own relaxation would trap is missed.", "search": "At the core the learned potential PET-MAD made 67 relaxations, from unlike sites and from random leaps. At each charge of the main search another learned potential relaxed 47 starts. DFT relaxed 25 structures: the lowest of those and some sites picked for their strain or bonding, and at other charges its own lowest and some with a bond opened. The perfect crystal was searched likewise, with 3 in DFT.", "known_errors": "This kind of calculation missed its small check against measurements. In Si, r²SCAN binds neutral O 44% and neutral B 90% more strongly than measured, and neutral Au 53% more weakly, though measurements average over sites. A weaker check of sites, mostly against images of nitride alloys, passed with 9 of 10: in eight cases in GaN, AlN and diamond (four from one experiment) r²SCAN puts the solute on the observed side of the core, as its size alone would, and in GaN it picks the dislocation that gathers more Al, but not the one that gathers more Mg. Binding energies in other hosts, and the charge levels, are unchecked. In 15 repeats, a cell with 1.8 times the atoms changed r²SCAN's binding by 0.025 eV (3%) on average, and by up to 0.08 eV (20%) for a charged dopant in GaAs. In 5, a longer line changed it by 0.016 eV (1%) on average. In 29 random cases, two searches from different seeds, one twice as wide and neither with exchanges of atoms, gave main values within 0.05 eV in 25. For a vacancy and an interstitial in SiC they differed by 0.6 and 0.7 eV (19 and 66%). In 6 cases the energy at some charge differed by over 0.1 eV, so the other charges and the levels are less sure. On 67 bindings in 14 semiconductors, r²SCAN in VASP differed by 0.024 eV (2%) on average, and at most by 0.18 eV (43%), for Cu in InP. That leaves out five in which VASP ended in another spin state, and those in which it gave no value. In 58 tests of r²SCAN, PBEsol and RPBE on small cells, these settings gave forces within 0.5% of those at 600 eV with the default cores.", "doubts": ["Some of these results are doubtful; see the notes after them."], "charge": {"at_the_core": 0, "in_the_perfect_crystal": 0}, "binding_energy_eV": {"r²SCAN": 0.51, "HSE06": 0.47, "dielectric-dependent r²SCAN hybrid": 0.5}, "agreement": "All find attraction. They span 0.04 eV, or 8% of their mean size.", "by_charge": {"+1": {"r²SCAN at the core": "changes the other dislocation's bonds, probably by passing carriers to it", "r²SCAN in the perfect crystal": "4 P at 2.39 Å, 0.0 μB"}, "0": {"r²SCAN at the core": "4 P at 2.44–2.48 Å, 1.0 μB", "r²SCAN in the perfect crystal": "4 P at 2.44 Å, 1.0 μB", "binding_eV": {"r²SCAN": 0.51, "HSE06": 0.47}}, "−1": {"r²SCAN at the core": "5 P at 2.42–2.77 Å, 0.0 μB", "r²SCAN in the perfect crystal": "4 P at 2.46–2.47 Å, 2.0 μB", "binding_eV": {"r²SCAN": 1.28, "HSE06": 0.88}}, "−2": {"r²SCAN at the core": "5 P at 2.47–2.78 Å, 1.0 μB", "r²SCAN in the perfect crystal": "not calculated"}, "−3": {"r²SCAN at the core": "5 P at 2.48–2.80 Å, 2.0 μB, but not stable while the clean core is neutral, so the core itself may hold these carriers", "r²SCAN in the perfect crystal": "not calculated"}}, "charge_levels": {"about": "Transitions between the charges that count, in eV above the perfect crystal's valence edge, so with no shallow, hydrogen-like ones. HSE06 has only the charges that r²SCAN makes stable, or nearly so, in or near its gap, at the core or in the crystal. The core's are given only within the window in which the clean core stays neutral, as judged by the clean array's bands and by opening a bond to trap two carriers.", "r²SCAN": {"crystal's_gap": 1.92, "in_the_perfect_crystal": {"+1/0": 1.0, "0/−1": 1.85}, "window": [1.04, 1.38], "at_the_core": {"0/−1": 1.08, "−1/−2": 1.22}, "binding_eV_with_the_Fermi_level_at_the_window's_ends": [0.51, 0.97]}, "HSE06": {"crystal's_gap": 2.28, "in_the_perfect_crystal": {"+1/0": 0.98, "0/−1": 2.1}, "window": [1.08, 1.72], "at_the_core": {"0/−2": 1.46}, "binding_eV_with_the_Fermi_level_at_the_window's_ends": [0.47, 0.98]}}, "by_place": {"about": "r²SCAN's binding at each unlike place that it relaxed, with the charge 0 there and in the perfect crystal. It leaves out 2 where the defect didn't hold that charge or the other dislocation changed, which may be lower.", "columns": ["x from the core's middle (Å)", "y", "the clean site's volume (% over the crystal's)", "nearest atoms", "binding (eV)"], "rows": [[1.7, 0.3, 8.7, "4 P at 2.44–2.48 Å", 0.51], [-2.2, 0.3, 8.1, "4 P at 2.45–2.48 Å", 0.51], [-3.1, 3.4, -0.1, "4 P at 2.45–2.47 Å", 0.2], [-2.4, 0.4, 0.1, "4 P at 2.40–2.47 Å", 0.18], [2.0, 0.4, -0.5, "4 P at 2.40–2.46 Å", 0.18], [-8.6, 9.8, 0.1, "4 P at 2.44 Å", 0.02, "between the dislocations"], [0.9, -6.3, -2.7, "4 P at 2.40–2.43 Å", -0.02]]}, "structures_in_r²SCAN": {"about": "Of the main states. Atoms are given in Å from the guest, with z along the line, and at the core y normal to {111}. The crystal's nearest neighbours are 2.37 Å apart. A Löwdin charge depends on its basis, and suits only a comparison of the two places.", "clean_core": {"period_ang": 7.75, "in_7.75_ang_of_line": {"rings_of_3_4_5_or_7_atoms": {"5": 3}, "atoms_without_their_four_usual_neighbours": {"P bonded to 3 Al and 1 P": 2}}, "shortest_and_longest_bonds_ang": {"Al–P": [2.32, 2.46], "P–P": [2.28, 2.28]}, "least_and_greatest_bond_angle_deg": [90, 125]}, "at_the_core": {"ang_from_the_core's_middle": 1.7, "side": "level with its middle", "clean_site's_Voronoi_volume_percent_over_the_crystal's": 8.7, "clean_site's_neighbours": {"P": 4}, "electron's_potential_energy_at_the_clean_site_over_the_far_atoms'_eV": -0.55, "nearest_atoms": "4 P at 2.44–2.48 Å", "ang_off_its_site": 0.08, "host_atoms_that_moved_over_0.3_bonds": 0, "Lowdin_charge_e": 0.96, "moment_added_to_the_cell_muB": 1.0, "guest's_Hirshfeld_moment_muB": 0.85, "atoms": ["Ti 0.00 0.00 0.00", "P -0.21 2.35 -0.62", "P 1.33 -0.93 1.84", "P 1.14 -0.81 -2.04", "P -1.96 -1.00 1.15", "Al -1.39 3.06 1.30", "Al 0.17 -0.06 3.69", "Al 2.07 3.12 -0.46", "Al -1.97 -3.29 0.40", "Al 3.48 -0.03 1.73", "Al 1.32 -3.19 -1.88", "P -0.16 2.27 3.29", "Al 3.39 -0.02 -2.13", "P -1.95 -1.03 3.43", "Al 0.19 -0.02 -4.08", "Al 1.38 -3.28 2.01", "Al -4.05 -0.01 0.70", "P 3.24 2.33 1.51"]}, "in_the_perfect_crystal": {"nearest_atoms": "4 P at 2.44 Å", "ang_off_its_site": 0.0, "host_atoms_that_moved_over_0.3_bonds": 0, "Lowdin_charge_e": 0.95, "moment_added_to_the_cell_muB": 1.0, "guest's_Hirshfeld_moment_muB": 0.86, "relaxation_volume_from_the_cell's_pressure_ang3": 5.2, "atoms": ["Ti 0.00 0.00 0.00", "P 1.13 -0.83 -1.99", "P 1.16 -0.79 1.99", "P 0.01 2.44 0.02", "P -2.29 -0.82 -0.02", "Al -1.12 3.17 -1.94", "Al -3.36 0.00 1.94", "Al 3.36 0.00 -1.94", "Al 1.12 -3.17 1.94", "Al 0.00 0.00 -3.90", "Al 0.00 0.00 3.90", "Al 2.26 3.19 0.01", "Al -2.25 -3.19 -0.01", "Al -3.38 0.00 -1.96", "Al -1.12 3.19 1.96", "Al 3.38 0.00 1.95", "Al 1.12 -3.19 -1.95"]}}, "notes_on_the_results": {"doubts": ["At the main charge, a state 0.07 eV lower in r²SCAN was set aside, as the other dislocation's bonds had changed in it.", "In r²SCAN the clean cell would itself take up charge at that Fermi level, so the neutral line isn't the true reference there."]}, "run_times": ["r²SCAN relaxation of the host alone in the dipole's cell, with a search for lower electronic states, in our DFT code (576 atoms): 26 s on one H100.", "a search of a defect's sites and shapes, with the learned potential PET-MAD, 2 runs (576 atoms): 204 to 420 s each on 16 vCPUs (AMD EPYC 9755).", "r²SCAN relaxation of the defect in the dipole's cell, with a search for lower electronic states, in our DFT code, 25 runs (576 atoms): 46 to 199 s each on one H100.", "relaxations with a learned potential, and not DFT, 8 runs (576 atoms): 4 to 14 s each on one shared H100.", "r²SCAN relaxation of the host after the guest has left, in the dipole's cell, with a search for lower electronic states, in our DFT code, 6 runs (576 atoms): 36 to 129 s each on one H100.", "HSE06 single point of the defect in the dipole's cell, with a search for lower electronic states, in our DFT code, 4 runs (576 atoms): 92 to 245 s each on one H100.", "HSE06 single point of the host alone in the dipole's cell, with a search for lower electronic states, in our DFT code (576 atoms): 45 s on one H100.", "r²SCAN relaxation of carriers that the clean core traps, in the dipole's cell, with a search for lower electronic states, in our DFT code, 2 runs (576 atoms): 28 to 35 s each on one H100.", "HSE06 single point of carriers that the clean core traps, in the dipole's cell, with a search for lower electronic states, in our DFT code (576 atoms): 48 s on one H100.", "dielectric-dependent r²SCAN hybrid single point of the defect in the dipole's cell, with a search for lower electronic states, in our DFT code (576 atoms): 177 s on one H100.", "dielectric-dependent r²SCAN hybrid single point of the host alone in the dipole's cell, with a search for lower electronic states, in our DFT code (576 atoms): 65 s on one H100.", "r²SCAN relaxation of the host alone in the perfect supercell, with a search for lower electronic states, in our DFT code (576 atoms): 24 s on one H100.", "r²SCAN relaxation of the defect in the perfect supercell, with a search for lower electronic states, in our DFT code, 3 runs (576 atoms): 37 to 78 s each on one H100.", "HSE06 single point of the defect in the perfect supercell, with a search for lower electronic states, in our DFT code, 3 runs (576 atoms): 55 to 275 s each on one H100.", "HSE06 single point of the host alone in the perfect supercell, with a search for lower electronic states, in our DFT code (576 atoms): 44 s on one H100.", "dielectric-dependent r²SCAN hybrid single point of the defect in the perfect supercell, with a search for lower electronic states, in our DFT code (576 atoms): 240 s on one H100.", "dielectric-dependent r²SCAN hybrid single point of the host alone in the perfect supercell, with a search for lower electronic states, in our DFT code (576 atoms): 68 s on one H100."]}